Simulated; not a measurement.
{"formula": "Mg2PdPt", "space_group": "Fm-3m", "property": "orbital make-up of the electronic states", "method": {"name": "r²SCAN, with Löwdin's projections of the states", "program": "our DFT code", "known_error": "In our tests on 61 crystals, our DFT code and VASP agreed within 0.05 eV on a centre and 1 point on a share nine times in ten, but another choice of orbitals often changes a share by 10 to 60% of itself, and typically moves a centre by 0.1 eV, or by 0.3 for an early metal's d and 0.7 for a metal's p."}, "notes": ["Our DFT code projects the states on free atoms' orbitals, made orthogonal by Löwdin's method, and our own script averages over energy, so counts and shares are approximate.", "A shell's centre is the mean energy of the middle 80% of its filled states, over all its element's atoms, and its marks are the means around their 10% and 90% points. Its count includes its share of the bonds, so a formally empty shell has one too.", "Energies are from the Fermi level, and states are counted down to −12 eV. A shell may have gaps between its marks, so its centre is a mean and needn't be a level. Weight in a distant band can pull a mark far out, and the centre too.", "Densities of states are of both spins, and are converged to about 5%, except beside narrow peaks and in dips. Those at the Fermi level are averaged over about 0.1 eV, so beside a steep edge they take in its tail.", "These states are calculated without spin–orbit coupling, which would split Pt 5d."], "caution": "Some of these results are doubtful; see the notes after them.", "values": {"filled_shells": {"Pd 4d": {"electrons_per_atom": 9.6, "centre_eV": -3.21, "lower_mark_eV": -4.6, "upper_mark_eV": -2.0}, "Pt 5d": {"electrons_per_atom": 9.4, "centre_eV": -3.36, "lower_mark_eV": -4.7, "upper_mark_eV": -2.1}}, "states_at_the_fermi_level_per_eV_per_atom": 0.33, "mean_states_per_eV_per_atom_in_ranges_from_the_fermi_level": {"−1.5 to 0 eV": 0.28, "−0.3 to 0 eV": 0.34, "0 to 0.3 eV": 0.33, "0 to 1.5 eV": 0.3}, "shares_at_the_fermi_level_percent": {"Pd 4d": 18, "Pt 5d": 15, "the rest": 66}, "states_at_the_fermi_level_per_eV_per_atom_of_its_element": {"Pd 4d": 0.24, "Pt 5d": 0.2}}, "structure": {"cell": {"a": 6.289}, "sites": [["Mg", "8c", 0.25, 0.25, 0.25], ["Pd", "4a", 0, 0, 0], ["Pt", "4b", 0.5, 0.5, 0.5]], "relaxed_in": "r²SCAN", "starting_structure": "a calculated one from the Alexandria database"}, "ground_state": {"method": "r²SCAN", "program": "our DFT code", "energy_above_hull_meV_per_atom": 6, "magnetic_order": "none"}, "notes_on_the_results": {"notes": ["Within 1.5 eV of the Fermi level the density of states, per eV and atom and averaged over about 0.1 eV, is highest (0.45) at the lower end of that range. Within 1.5 eV of the Fermi level it is lowest (0.17) at −0.65 eV.", "The rest of the states lies in shells that aren't named, such as most elements' outer s, or in no orbital, as between the atoms. At the Fermi level it is so large that the named shells are a poor description. Most metals' empty p shells aren't projected on, so their neighbours' counts and shares take in part of that weight.", "The remaining notes are on the crystal's structure and ground state.", "The crystal lies 6 meV per atom above another structure of this formula, one from OQMD in space group I4/mmm."]}, "run_times": {"this_property": ["Our DFT code, r²SCAN single point with density of states (4 atoms, 10×10×10 k-mesh, 18×18×18 k-mesh for the density of states): 14 s on 4 vCPUs (Intel Xeon)."]}}